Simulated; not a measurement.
{"formula": "Bi2InO4F", "space_group": "C2/m", "property": "lattice thermal conductivity", "of": {"temperature_K": 300}, "method": {"name": "harmonic phonons by finite displacements in r²SCAN", "program": "Our DFT code for the forces and phonopy 4.13 for the interpolation, with our own scripts for the force constants and sums", "known_error": "In our tests of r²SCAN, 11 of 136 crystals with a measured structure had an imaginary mode, and in 7 crystals whose lowest mode was at 20i to 73i cm⁻¹, VASP's lay within 9 cm⁻¹ of it."}, "notes": ["Wavevectors q are in the reciprocal axes of the conventional cell.", "The vibrations are calculated without spin–orbit coupling, which can shift them with such heavy atoms.", "The remaining notes are on the crystal's structure and ground state.", "With spin–orbit coupling a gap in r²SCAN is usually too narrow, so it needn't be nearer the real one than the gap without."], "structure": {"cell": {"a": 10.642, "b": 3.423, "c": 6.812, "beta": 114.89}, "sites": [["Bi", "4i", 0.1958, 0, 0.7023], ["In", "2a", 0, 0, 0], ["O", "4i", 0.1746, 0, 0.3223], ["O", "4i", 0.377, 0, 0.034], ["F", "2d", 0, 0.5, 0.5]], "relaxed_in": "r²SCAN", "starting_structure": "a calculated one, made by putting other elements into a structure from the Materials Project or the Crystallography Open Database and relaxing it with the learned potential PET-OMat"}, "values": {"conductivity_W_per_m_K": null}, "ground_state": {"method": "r²SCAN", "program": "our DFT code", "energy_above_hull_meV_per_atom": 51, "magnetic_order": "none"}, "notes_on_the_results": {"notes": ["No conductivity was calculated, since the Boltzmann equation needs every phonon to be real.", "There are imaginary modes at 1 of the 6 wavevectors that were calculated. The lowest calculated mode is 15i cm⁻¹ at q = (1, 0, 1/2). It has 80% of its kinetic energy on Bi and 14% on In, and moves the atoms mostly along b. Bi moves furthest. So the crystal would probably distort at 0 K, unless zero-point motion prevents it. Heat can make such a structure stable, which harmonic phonons can't show. The interpolation between the waves goes down to 30i cm⁻¹, which may be its own error.", "The remaining notes are on the crystal's structure and ground state.", "Without spin–orbit coupling, a wide gap in r²SCAN of an oxide of Bi is typically within about 10% of the measured edge of absorption."]}, "run_times": {"this_property": ["Our DFT code, r²SCAN single point, 74 runs: from 12 s (8 atoms, 160 k-points) to 33 s (16 atoms, 80 k-points) on 4 vCPUs (AMD EPYC), summing to 30 min.", "Our DFT code, r²SCAN DFPT permittivity and Born charges with their ground state (8 atoms, 144 k-points, further k-points of its own for the field's response): 13 s on 16 vCPUs (AMD EPYC).", "phonopy, phonon spectrum and thermal properties from given force constants (8 atoms): 3 s on 4 vCPUs (AMD EPYC).", "phonopy, phonon density of states from given force constants (8 atoms): 3 s on 4 vCPUs (AMD EPYC).", "Together these used 2.1 vCPU-hours."]}}